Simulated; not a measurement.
{"formula": "Ag2In2Se3S", "space_group": "C2", "property": "electronic permittivity and Born charges", "method": {"name": "HSE06 perturbation theory, with the ions held, on the structure from r²SCAN+rVV10", "program": "dft", "known_error": "In our tests of HSE06 on 19 crystals without moments, the electronic permittivity was typically 2% from the measured one, and at worst 35% too low."}, "notes": ["The structure's stability wasn't tested in HSE06.", "The remaining notes are on the crystal's structure and ground state.", "r²SCAN+rVV10 puts Cu's and Ag's filled d levels too high, so such a compound's gap is typically 0.6 to 1.1 eV too narrow, and can close."], "caution": "Some of these results are doubtful; see the notes after them.", "values": {"electronic_permittivity": null, "refractive_index": null, "principal_refractive_indices": null, "birefringence": null, "reflectance_below_the_gap": null, "electronic_polarisability_Å3_per_formula_unit": null, "electronic_permittivity_tensor": null, "born_charges_e": null}, "structure": {"cell": {"a": 13.029, "b": 6.138, "c": 5.958, "beta": 117.5}, "sites": [["Ag", "4c", 0.111, 0, 0.8029], ["In", "4c", 0.1269, 0.5097, 0.3717], ["Se", "2a", 0, 0.7655, 0], ["Se", "4c", 0.2399, 0.239, 0.2353], ["S", "2b", 0, 0.2944, 0.5]], "relaxed_in": "r²SCAN+rVV10", "starting_structure": "a calculated one, made by putting other elements into a structure from the Materials Project or the Crystallography Open Database and relaxing it with the learned potential PET-OMat"}, "ground_state": {"method": "r²SCAN+rVV10", "program": "dft", "energy_above_hull_meV_per_atom": 2, "magnetic_order": "none"}, "notes_on_the_results": {"notes": ["The numbers that follow are only as calculated, and are too unsure to count as results. The response to a field didn't converge with the k-points of our usual mesh, and no finer one was run.", "Electronic permittivity ε∞, with the ions held: 6.59 along b, and from 6.41 to 6.53 in the plane of a and c, with a mean of 6.51. Well below the gap and above the vibrations, the mean gives a refractive index of 2.551, and the birefringence is 0.036.", "Born charges in e, as means over directions: Ag +1.17, In +2.86, Se1 −1.95 (principal values −2.61, −1.78 and −1.46), Se2 −1.93 (principal values −2.62, −1.74 and −1.44), S −2.24 (principal values −3.11, −1.99 and −1.61).", "Where the gap without exact exchange is narrow or closed, as it is here, HSE06's electronic permittivity can be far off."]}, "run_times": {"this_property": ["HSE06 single point (8 atoms, 36 k-points): 64 s on 16 vCPUs (AMD EPYC).", "HSE06 DFPT permittivity and Born charges with their ground state (8 atoms, 36 k-points): 23 min on 16 vCPUs (AMD EPYC).", "Together these used 6.4 vCPU-hours."]}}